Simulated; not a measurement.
{"formula": "SrIrGe", "space_group": "P4/nmm", "property": "optical response and colour of a metal", "method": {"name": "r²SCAN+rVV10", "program": "dft", "known_error": "In our tests on 21 metals, its reflectance near 633 nm missed the measured one by 4 percentage points in the median, but by 19 to 28 in copper, TiN and AuAl₂, and in an earlier test by 38 in VN."}, "notes": ["The spectrum is that of independent particles, without local fields or spin–orbit coupling. The free electrons' damping isn't calculated, but taken as 0.1 eV. The transitions between bands are smeared by 0.1 eV, and their lifetimes, which would smooth peaks and dips, are left out.", "A reflectance is a flat surface's at normal incidence, and the colour is that of its mirror reflection in daylight. They and ε are means over polarisations. The film is free-standing and has that mean ε, and the sunlight is AM1.5G. The sphere is far smaller than the wavelength, and a value for a range is a mean over photon energy. The dip is the lowest clear local minimum from 390 to 750 nm, and its place is only rough.", "Local fields would change ε most for light polarised perpendicular to its layers.", "The lowest plasmon is taken as the first energy at which ε₁ rises through zero with an ε₂ under 2, or under 5 if that zero is sharp. The strongest peak of energy loss can lie far higher. Over 8 eV ε₁ often grazes zero, so the plasmon can be many eV wide, and another zero could have counted. Its energy hasn't been tested against measurement."], "values": {"unscreened_plasma_energy_of_free_electrons_eV": 3.56, "least_unscreened_plasma_energy_over_polarisations_eV": 3.16, "polarisation_of_plasmon_and_onset": "along c", "lowest_plasmon_eV": 9.06, "interband_onset_eV": null, "reflectance_percent": {"450 nm": 31, "550 nm": 42, "633 nm": 44, "650 nm": 43}, "permittivity_at_633_nm": {"ε1": 4.4, "ε2": 15}, "dip_in_reflectance": {"wavelength_nm": 440, "reflectance_percent": 30}, "interband_ε2": {"0.5 eV": 13, "0.75 eV": 11, "1 eV": 14, "1.25 eV": 12, "1.5 eV": 13, "2 eV": 15, "3 eV": 7.3, "5 eV": 5.0}, "colour_CIELAB": {"L*": 71, "a*": -1, "b*": 13, "C*": 13}, "sunlight_absorbed_by_an_opaque_piece_percent": 55, "daylight_through_a_10_nm_film_percent": 37, "width_of_hyperbolic_range_eV": 0.0, "absorption_of_a_small_sphere_in_water_um2_per_um3": {"400 to 700 nm": 20, "700 to 1350 nm": 9.1}, "mean_interband_ε2_from_800_to_2500_nm": 12}, "structure": {"origin_choice": 2, "cell": {"a": 4.167, "c": 8.274}, "sites": [["Sr", "2c", 0.25, 0.25, 0.3107], ["Ir", "2a", 0.75, 0.25, 0], ["Ge", "2c", 0.25, 0.25, 0.8377]], "relaxed_in": "r²SCAN+rVV10", "starting_structure": "a calculated one from the Alexandria database"}, "ground_state": {"method": "r²SCAN+rVV10", "program": "dft", "energy_above_hull_meV_per_atom": 17, "magnetic_order": "none"}, "notes_on_the_results": {"notes": ["The free electrons' plasma energy is 3.56 eV (3.2 across c and 4.2 along c). The plasmon is given for light polarised along c, where the crystal conducts best. That polarisation's ε₁ first rises through zero at 1.73 eV, but with an ε₂ of 7.0 that is too damped to count as a plasmon. The lowest zero that is sharp, or has little loss, is the plasmon at 9.06 eV.", "Up to 8 eV, the mean ε₂ of the transitions between bands has local peaks of 15 at 2.0 eV, 11 at 3.5 eV and 6.3 at 5.8 eV. For light polarised along c, the ε₂ of the transitions between bands is already over 1 at 0.3 eV, the lowest energy that is looked at, so no onset is given. A clear window, in which it stays under 1 just above the plasmon, is looked for only where the plasmon lies under 5 eV.", "At 633 nm, by axis, ε is 6.0 + 20i across c and 1.3 + 7.0i along c. Depending on the polarisation, it reflects 49% across c and 33% along c, a contrast of 17 points by the unrounded values.", "Between 0.5 and 5 eV, a small sphere of it in water absorbs with its most prominent peak at 2.52 eV, where its cross-section for each volume is 25 μm² per μm³ and ε is 0.22 + 3.8i for the polarisation that absorbs most. By 5 eV that cross-section has risen further, to 67. The sphere's plasmon needs ε₁ near −3.5 and a small ε₂.", "From 5.90 eV to 7.93 eV, ε₁ is negative for one polarisation and positive for another, and that is the widest of several such stretches. But to count as hyperbolic it has to be larger in size than ε₂ in both, and no such range is 0.05 eV wide. Within that stretch it comes nearest at 7.20 eV, where ε is 0.74 + 4.2i across c and −1.1 + 3.9i along c."]}, "run_times": {"this_property": ["r²SCAN+rVV10 single point with independent-particle optics (6 atoms, 432 k-points, 103 bands, k·p interpolation between the k-points): 54 s on 4 vCPUs (AMD EPYC)."]}}